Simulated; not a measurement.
{"formula": "Na2NiF5", "space_group": "C2/c", "property": "orbital make-up of the electronic states", "method": {"name": "r²SCAN+U (U = 2.4 eV on Ni), with Löwdin's projections of the states", "program": "our DFT code", "known_error": "In our tests on eleven compounds of Cr to Ni, VASP's U, which acts on other orbitals than our DFT code's, gave the d states 1 to 9 points more of the valence edge, in one made the lowest empty state another band's, and moved the d states' centre up by up to 0.4 eV and the anion's p down by up to 0.6 in the five where those were compared, while another choice of orbitals often changes a share by 10 to 60% of itself."}, "notes": ["Our DFT code projects the states on free atoms' orbitals, made orthogonal by Löwdin's method, and our own script averages over energy, so counts and shares are approximate.", "A shell's centre is the mean energy of the middle 80% of its filled states, over all its element's atoms, and its marks are the means around their 10% and 90% points. Its count includes its share of the bonds, so a formally empty shell has one too.", "What a shell has below the lowest energy that is counted, as in the 2s bands of N, O and F, is left out, so its count can be short.", "Energies are from the valence-band top, and states are counted down to −12 eV. A shell may have gaps between its marks, so its centre is a mean and needn't be a level. Weight in a distant band can pull a mark far out, and the centre too.", "The U lowers the filled states of the shell that it acts on and raises the empty ones, so these figures depend on its size.", "The shares of the highest filled and the lowest empty state are means over any states that are degenerate with them. Those within 0.3 eV can differ, since a flatter band nearby can outweigh that state.", "The rest of the states lies in shells that aren't named, such as most elements' outer s, or in no orbital, as between the atoms. Most metals' empty p shells aren't projected on, so their neighbours' counts and shares take in part of that weight.", "The remaining notes are on the crystal's structure and ground state.", "In our tests on five chlorides and bromides, the gap in r²SCAN with a U was up to 1.5 eV too narrow. We have tested no fluoride, whose gap may be several eV too narrow.", "r²SCAN+U can choose the wrong magnetic order, or give one to a crystal that really has none."], "caution": "The crystal's structure or ground state is in some doubt; see the notes after the results.", "values": {"filled_shells": {"Ni 3d": {"electrons_per_atom": 7.9, "centre_eV": -2.8, "lower_mark_eV": -4.8, "upper_mark_eV": -0.6}, "F 2p": {"electrons_per_atom": 5.7, "centre_eV": -2.21, "lower_mark_eV": -4.3, "upper_mark_eV": -0.8}}, "shares_within_0.3_eV_of_the_valence_band_top_percent": {"F 2p": 64, "Ni 3d": 34, "the rest": 2}, "shares_within_0.3_eV_of_the_conduction_band_bottom_percent": {"Ni 3d": 53, "F 2p": 44, "the rest": 3}, "shares_of_the_highest_filled_state_percent": {"F 2p": 66, "Ni 3d": 32, "the rest": 1}, "shares_of_the_lowest_empty_state_percent": {"Ni 3d": 54, "F 2p": 43, "the rest": 3}}, "structure": {"cell": {"a": 11.472, "b": 5.203, "c": 7.484, "beta": 115.88}, "sites": [["Na", "8f", 0.1391, 0.4914, 0.2717], ["Ni", "4a", 0, 0, 0], ["F", "4e", 0, 0.157, 0.25], ["F", "8f", 0.0724, 0.2961, 0.9692], ["F", "8f", 0.1592, 0.1367, 0.6376]], "relaxed_in": "r²SCAN+U (U = 2.4 eV on Ni)", "starting_structure": "a calculated one from the Alexandria database"}, "ground_state": {"method": "r²SCAN+U", "program": "our DFT code", "energy_above_hull_meV_per_atom": 9, "magnetic_order": "antiferromagnetic"}, "notes_on_the_results": {"notes": ["The remaining notes are on the crystal's structure and ground state.", "The crystal lies 9 meV per atom above another structure of this formula, one built by analogy with a form of Na₂MnF₅, in space group P2_1/c.", "The electrons with a U may settle in several states, and this is the lowest that a search found in this cell."]}, "run_times": {"this_property": ["Our DFT code, r²SCAN+U single point with density of states (16 atoms, 144 k-points, 1,296-point k-mesh for the density of states, spin-polarised): 96 s on 16 vCPUs (AMD EPYC)."]}}